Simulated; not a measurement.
{"material": "amorphous SiO₂/largely crystalline HfO₂ with an oxide layer of 75% Mg and 25% B", "family": "dipole layers between amorphous silica and largely crystalline hafnia", "design": {"dopant": "Mg", "codopant": "B", "share": 25}, "added_cations_1e14_per_cm2": {"B": 1.81, "Mg": 5.44}, "method": "Learned potentials made this structure. NEP89 quenched the two films, and PET-MAD relaxed them, and then, with every mass set to 25 u, melted the middle of the stack at 5000 K, held it at 3200 K for 4.5 ps, cooled it to 1400 K in 9 ps and then to 100 K, and relaxed it. r²SCAN at 500 eV (PAW, Γ point, dipole correction) then relaxed it for up to 12 steps, towards 0.12 eV/Å. Atoms tagged 0 stayed where the potentials put them, and those tagged 2 moved as one body. The undoped stacks' and crystalline oxides' values were calculated beforehand in the DFT code, with the same PAW files. A threshold shift is the vacuum step of a blank, which is the same stack with a layer of HfO₂, less this stack's.", "check_against_measurements": "This method missed its check: for six elements, differences between mean shifts were 0.32 V off, where 0.25 was allowed and predicting no change gives 0.44. That supports a large change's direction, and not its size. The other quantities are unchecked.", "limits": "There is no silicon channel, gate metal or fixed charge, and the layer was put at the interface by hand. The potentials have no explicit long-range electrostatics. PET-MAD's energies favour large dipoles more than r²SCAN's do, so it probably exaggerates differences between layers. The slab's free faces can set its gap. The melt's height is fixed by an assumed volume for each oxide, which the added thickness mostly repeats.", "note": "This is one small glass. Its step scatters from glass to glass by 0.6 to 1.2 V, depending on the layer, so only the mean of many is a prediction. A state's shares are as the DFT code divides it among the atoms, and another division would give other shares.", "zero_of_the_shifts": "The blank only adds HfO₂ to HfO₂, which should shift nothing, yet its vacuum step lies 0.26 ± 0.05 V from that of the stack with no layer, for an unknown cause. So the zero of these shifts is unsure by about that much, and those from the blank were mostly more negative than the measured ones. This layer's mean shift is negative from the blank and positive from the stack with no layer, so the calculation doesn't show which way it moves a threshold.", "threshold_shift_of_all_cells_V": {"mean": -0.248, "standard_error": 0.075, "cells": 127, "mean_from_the_stack_with_no_layer": 0.017}, "r2SCAN": {"vacuum_step_hafnia_less_silica_eV": -2.136, "slab_gap_eV": 3.821, "highest_filled_state_shares": {"O": 0.95, "Si": 0.04, "Hf": 0.0, "Mg": 0.01, "B": 0.0}, "lowest_empty_state_shares": {"O": 0.4, "Si": 0.0, "Hf": 0.6, "Mg": 0.0, "B": 0.0}, "threshold_shift_V": 0.719, "largest_force_left_eV_per_angstrom": 0.07, "dopants": {"B": {"effective_coordination_number": 3.2, "oxygen_bond_angstrom": 1.414, "share_of_its_oxygens_on_Si": 0.43, "share_of_its_oxygens_on_Hf": 0.57}, "Mg": {"effective_coordination_number": 3.76, "oxygen_bond_angstrom": 2.006, "share_of_its_oxygens_on_Si": 0.67, "share_of_its_oxygens_on_Hf": 0.5}}, "Si_O_Si_bridges": 39, "oxygens_on_one_Si": 18, "O_O_bonds": 0}, "structure_from_the_learned_potentials": {"cell_angstrom": [10.5, 10.5, 28.0], "elements": "O O O O O O Si O O O O O Si Si O O Si O O Si O O Si Si O O O Si O Si Si O O O O O Si O O O Si O O Si Si Si O Si Si Si Si Si O O Si Si O O O O O Si O O Si O O O O O O O Hf O Hf Hf O Hf Hf Hf O Hf O O O O O O O Hf Hf O Hf Hf O O O O Hf O O O Hf O O O O Hf O O O O O Hf O O O Hf Hf Hf O Hf O O O Hf Hf O O O O O O O O O O Hf Hf O O O Hf O O O Mg O Mg Mg B O O Mg O O B O O Mg Mg", "tags": "11011101000011110100001111110101011001101010001011111001111110011000000121112121222212212121211121221121211211122111211112222122112212222121112211111111111111111", "positions_angstrom": [[8.896, 8.142, 14.156], [4.053, 0.998, 13.916], [5.738, 10.232, 6.128], [7.213, 5.525, 14.826], [3.581, 3.237, 11.792], [6.25, 3.377, 10.976], [6.43, 6.566, 7.356], [1.546, 5.343, 10.754], [1.25, 0.537, 7.241], [0.655, 1.933, 5.12], [3.642, 8.702, 6.566], [6.142, 5.999, 8.878], [5.781, 5.62, 14.176], [5.014, 6.661, 9.877], [10.026, 1.395, 8.947], [6.044, 9.462, 13.208], [0.728, 7.141, 7.757], [2.216, 2.014, 9.325], [9.621, 7.134, 5.21], [8.644, 1.46, 8.095], [10.139, 5.967, 7.514], [3.02, 0.403, 5.448], [4.962, 4.077, 11.663], [6.101, 10.306, 17.148], [7.616, 7.579, 12.008], [4.572, 2.719, 9.121], [10.237, 7.002, 11.91], [0.787, 4.531, 15.332], [0.461, 9.756, 5.015], [6.108, 8.024, 12.348], [0.999, 1.764, 8.278], [4.488, 5.369, 10.736], [2.16, 6.698, 7.105], [0.675, 7.379, 9.335], [5.567, 0.876, 10.132], [4.944, 6.432, 6.642], [1.363, 0.512, 5.624], [7.518, 2.387, 8.9], [2.077, 8.003, 11.271], [7.773, 0.113, 7.869], [3.998, 1.069, 9.437], [8.379, 9.39, 5.698], [9.982, 1.287, 13.072], [7.14, 9.61, 6.756], [4.124, 10.233, 6.505], [3.674, 7.267, 7.277], [5.909, 0.37, 15.67], [10.28, 2.947, 6.105], [1.016, 6.834, 10.831], [9.096, 7.99, 12.526], [2.576, 9.53, 11.399], [6.111, 2.351, 9.721], [3.56, 4.391, 17.19], [0.056, 8.493, 7.162], [9.87, 8.713, 5.709], [4.473, 9.932, 13.861], [1.326, 0.1, 11.566], [1.043, 3.223, 14.43], [5.474, 4.447, 13.142], [5.204, 1.794, 19.387], [5.037, 9.598, 18.148], [9.252, 5.818, 6.158], [8.962, 2.128, 6.643], [5.376, 7.848, 10.92], [0.028, 10.405, 12.483], [9.746, 4.379, 5.514], [3.961, 7.389, 8.872], [6.796, 8.162, 7.419], [7.65, 5.815, 6.564], [4.055, 0.388, 7.999], [0.745, 3.134, 7.421], [3.351, 10.292, 10.243], [5.325, 6.69, 21.455], [5.26, 4.271, 19.153], [3.684, 8.312, 18.903], [8.289, 4.753, 16.315], [5.325, 2.806, 22.928], [7.349, 7.893, 18.803], [3.575, 4.102, 22.558], [1.737, 0.493, 17.519], [1.825, 2.807, 22.93], [7.076, 9.353, 22.556], [0.075, 0.323, 21.17], [7.075, 2.852, 20.974], [5.415, 7.032, 19.266], [5.328, 8.058, 22.926], [5.325, 10.499, 22.98], [0.638, 9.475, 13.687], [3.573, 2.852, 20.973], [10.089, 1.704, 14.992], [3.575, 9.353, 22.556], [8.782, 9.354, 19.128], [7.073, 4.102, 22.558], [10.499, 3.116, 18.792], [1.588, 8.396, 15.461], [0.014, 1.675, 17.277], [3.575, 0.324, 21.166], [4.263, 9.015, 15.147], [8.823, 6.689, 21.456], [0.079, 8.103, 20.969], [2.103, 9.474, 18.772], [8.897, 1.712, 19.308], [0.076, 9.35, 22.557], [1.763, 1.696, 19.247], [3.576, 5.575, 21.169], [8.833, 3.106, 15.446], [6.96, 1.053, 17.822], [1.825, 6.688, 21.454], [8.848, 0.285, 15.623], [10.052, 5.532, 15.078], [7.161, 6.416, 17.393], [8.826, 8.057, 22.927], [8.825, 10.499, 22.985], [6.923, 2.875, 18.817], [3.708, 3.432, 14.988], [4.647, 5.633, 15.437], [0.076, 2.85, 20.976], [8.915, 0.276, 17.7], [0.094, 8.21, 18.854], [3.567, 2.916, 18.851], [0.067, 9.621, 17.416], [5.326, 1.439, 21.455], [3.576, 8.102, 20.971], [1.825, 5.248, 22.981], [5.325, 5.248, 22.982], [5.353, 5.559, 17.655], [1.825, 1.439, 21.457], [8.826, 2.808, 22.93], [8.742, 4.048, 18.32], [6.487, 3.866, 17.003], [8.822, 5.248, 22.984], [7.074, 5.575, 21.168], [1.867, 6.996, 19.366], [7.079, 8.103, 20.97], [1.825, 8.057, 22.925], [7.078, 0.327, 21.168], [1.826, 10.498, 22.983], [1.861, 5.694, 17.782], [0.074, 4.102, 22.56], [1.785, 4.243, 19.156], [3.431, 1.591, 17.25], [8.947, 6.884, 19.36], [8.827, 1.44, 21.459], [0.073, 5.575, 21.17], [2.24, 5.414, 15.447], [3.572, 6.961, 17.395], [7.52, 9.577, 14.812], [9.353, 9.486, 11.881], [3.304, 7.429, 15.382], [10.312, 7.471, 15.395], [1.295, 9.579, 14.866], [7.307, 9.164, 17.038], [3.516, 9.346, 12.692], [4.566, 1.802, 15.609], [0.262, 6.885, 17.338], [1.432, 0.355, 15.419], [3.549, 4.564, 15.69], [5.431, 6.999, 13.419], [0.632, 4.167, 16.943], [2.864, 2.551, 13.468], [2.604, 3.855, 10.172]]}, "structure_after_r2SCAN": {"cell_angstrom": [10.5, 10.5, 28.0], "elements": "O O O O O O Si O O O O O Si Si O O Si O O Si O O Si Si O O O Si O Si Si O O O O O Si O O O Si O O Si Si Si O Si Si Si Si Si O O Si Si O O O O O Si O O Si O O O O O O O Hf O Hf Hf O Hf Hf Hf O Hf O O O O O O O Hf Hf O Hf Hf O O O O Hf O O O Hf O O O O Hf O O O O O Hf O O O Hf Hf Hf O Hf O O O Hf Hf O O O O O O O O O O Hf Hf O O O Hf O O O Mg O Mg Mg B O O Mg O O B O O Mg Mg", "tags": "11011101000011110100001111110101011001101010001011111001111110011000000121112121222212212121211121221121211211122111211112222122112212222121112211111111111111111", "positions_angstrom": [[9.219, 8.043, 14.282], [4.602, 1.065, 13.897], [5.738, 10.232, 6.128], [7.686, 5.362, 14.702], [3.736, 3.265, 11.861], [6.347, 3.404, 10.947], [6.43, 6.566, 7.356], [1.631, 5.344, 10.784], [1.25, 0.537, 7.241], [0.655, 1.933, 5.12], [3.642, 8.702, 6.566], [6.142, 5.999, 8.878], [6.22, 5.597, 14.148], [5.034, 6.668, 9.87], [10.024, 1.377, 8.94], [6.175, 9.493, 12.968], [0.728, 7.141, 7.757], [2.184, 2.02, 9.35], [9.621, 7.134, 5.21], [8.644, 1.46, 8.095], [10.139, 5.967, 7.514], [3.02, 0.403, 5.448], [5.087, 4.129, 11.651], [6.745, 10.364, 17.244], [7.88, 7.566, 12.03], [4.609, 2.696, 9.178], [10.525, 7.219, 11.954], [1.375, 4.548, 15.424], [0.461, 9.756, 5.015], [6.357, 8.01, 12.3], [0.999, 1.764, 8.278], [4.535, 5.391, 10.752], [2.16, 6.698, 7.105], [0.77, 7.396, 9.342], [5.729, 0.855, 10.06], [4.944, 6.432, 6.642], [1.363, 0.512, 5.624], [7.555, 2.445, 8.854], [2.429, 7.914, 11.198], [7.773, 0.113, 7.869], [4.143, 1.042, 9.441], [8.379, 9.39, 5.698], [10.374, 1.493, 13.002], [7.14, 9.61, 6.756], [4.124, 10.233, 6.505], [3.674, 7.267, 7.277], [6.542, 0.353, 15.744], [10.28, 2.947, 6.105], [1.213, 6.866, 10.815], [9.308, 8.03, 12.638], [2.696, 9.491, 11.409], [6.189, 2.369, 9.711], [4.176, 4.435, 17.274], [0.056, 8.493, 7.162], [9.87, 8.713, 5.709], [4.746, 9.964, 13.757], [1.275, -0.204, 11.417], [1.608, 3.229, 14.534], [5.698, 4.528, 13.09], [5.866, 1.845, 19.434], [5.665, 9.671, 18.229], [9.252, 5.818, 6.158], [8.962, 2.128, 6.643], [5.547, 7.785, 10.926], [0.167, 10.49, 12.534], [9.746, 4.379, 5.514], [3.961, 7.389, 8.872], [6.796, 8.162, 7.419], [7.65, 5.815, 6.564], [4.055, 0.388, 7.999], [0.745, 3.134, 7.421], [3.5, 10.373, 10.369], [6.008, 6.748, 21.497], [5.932, 4.333, 19.198], [4.343, 8.35, 18.946], [8.81, 4.737, 16.245], [6.007, 2.864, 22.971], [8.029, 7.898, 18.832], [4.257, 4.16, 22.601], [2.4, 0.55, 17.532], [2.508, 2.865, 22.973], [7.759, 9.411, 22.598], [0.758, 0.381, 21.212], [7.757, 2.91, 21.016], [6.083, 7.08, 19.293], [6.01, 8.116, 22.968], [6.007, 10.556, 23.023], [0.793, 9.771, 13.872], [4.255, 2.909, 21.016], [10.673, 1.675, 14.954], [4.258, 9.41, 22.598], [9.456, 9.376, 19.162], [7.755, 4.16, 22.6], [11.147, 3.158, 18.813], [2.064, 8.412, 15.257], [0.675, 1.713, 17.309], [4.258, 0.382, 21.209], [4.691, 9.125, 15.113], [9.505, 6.746, 21.498], [0.761, 8.161, 21.012], [2.771, 9.514, 18.77], [9.581, 1.757, 19.362], [0.758, 9.408, 22.6], [2.426, 1.736, 19.278], [4.259, 5.633, 21.211], [9.466, 3.08, 15.513], [7.627, 1.098, 17.892], [2.507, 6.746, 21.496], [9.433, 0.314, 15.702], [10.623, 5.534, 15.165], [7.802, 6.435, 17.372], [9.508, 8.115, 22.969], [9.507, 10.557, 23.028], [7.581, 2.938, 18.848], [4.286, 3.423, 15.1], [5.222, 5.624, 15.506], [0.758, 2.908, 21.018], [9.589, 0.326, 17.759], [0.777, 8.261, 18.878], [4.226, 2.946, 18.888], [0.736, 9.672, 17.446], [6.009, 1.497, 21.498], [4.259, 8.159, 21.014], [2.507, 5.306, 23.024], [6.007, 5.306, 23.025], [5.981, 5.603, 17.681], [2.507, 1.496, 21.5], [9.509, 2.866, 22.973], [9.361, 4.055, 18.29], [7.066, 3.874, 17.026], [9.504, 5.306, 23.027], [7.756, 5.632, 21.211], [2.544, 7.048, 19.416], [7.761, 8.161, 21.013], [2.507, 8.115, 22.967], [7.76, 0.384, 21.21], [2.508, 10.556, 23.026], [2.508, 5.731, 17.845], [0.756, 4.16, 22.602], [2.432, 4.293, 19.234], [4.106, 1.623, 17.293], [9.628, 6.907, 19.391], [9.509, 1.498, 21.501], [0.755, 5.633, 21.213], [2.829, 5.43, 15.514], [4.204, 7.028, 17.415], [8.059, 9.619, 14.947], [9.334, 9.636, 12.248], [3.823, 7.485, 15.394], [10.822, 7.486, 15.392], [1.76, 9.665, 14.841], [7.928, 9.194, 17.129], [3.473, 9.509, 12.834], [5.198, 1.772, 15.604], [0.956, 6.963, 17.354], [2.079, 0.396, 15.431], [4.147, 4.576, 15.77], [5.828, 7.032, 13.506], [1.276, 4.203, 17.031], [3.36, 2.573, 13.62], [2.607, 3.77, 10.273]]}, "run_times": ["melt and quench of 2 cells with the learned potential PET-MAD, 64 runs (161 atoms): 2,740 to 5,607 s each on 4 vCPUs (AMD EPYC, Intel Xeon).", "r²SCAN relaxation, 128 runs (161 atoms): 110 to 922 s each on 16 vCPUs (AMD EPYC, Intel Xeon).", "HSE06 single point, 4 runs (161 atoms): 529 to 701 s each on 16 vCPUs (AMD EPYC, Intel Xeon)."]}